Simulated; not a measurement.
{"formula": "Na2HfSi2O7", "space_group": "P-1", "property": "point defect", "of": {"defect": "F on O's site", "site": ["O", "2i", 0.3879, 0.3713, 0.6627]}, "method": {"name": "r²SCAN supercell at one k-point, searched from several starting structures in PBEsol, corrected for its size, and set against HSE06's band edges", "program": "VASP 6.6.1, with our DFT code for the band edges and the permittivity, and pydefect 0.10.1 for the correction"}, "notes": ["The remaining notes are on the crystal's structure and ground state.", "The gap in r²SCAN is typically 20 to 30% too narrow, by our tests."], "caution": "Some of these results are doubtful; see the notes after them.", "structure": {"cell": {"a": 5.43, "b": 6.558, "c": 8.839, "alpha": 70.98, "beta": 87.72, "gamma": 86.04}, "sites": [["Na", "2i", 0.2399, 0.3875, 0.1057], ["Na", "2i", 0.2604, 0.1539, 0.5072], ["Hf", "2i", 0.2783, 0.7925, 0.2725], ["Si", "2i", 0.1867, 0.5606, 0.6643], ["Si", "2i", 0.2737, 0.8516, 0.8549], ["O", "2i", 0.0363, 0.0092, 0.7863], ["O", "2i", 0.0978, 0.5062, 0.326], ["O", "2i", 0.2196, 0.6139, 0.8348], ["O", "2i", 0.2167, 0.7804, 0.5138], ["O", "2i", 0.3218, 0.7849, 0.0438], ["O", "2i", 0.3879, 0.3713, 0.6627], ["O", "2i", 0.4738, 0.0701, 0.2463]], "relaxed_in": "r²SCAN", "starting_structure": "a calculated one from the Materials Cloud three-dimensional crystals database, as copied in the data set Massive Atomic Diversity"}, "values": {"host_band_gap_eV": 6.48, "stable_charges": [1, -1], "transition_levels": [{"charges": "+1/-1", "above_valence_band_eV": 5.18, "below_conduction_band_eV": 1.3}], "formation_energy_with_fermi_level_at_valence_band_top_eV": {"+1": -3.16, "-1": 7.2, "-2": 13.76, "-3": 21.14}, "formation_energy_with_fermi_level_in_mid_gap_eV": 0.08, "growth_for_these_energies": {"favours_the_defect": "most", "chemical_potentials_from_elements_at_0_K_eV": {"F": -4.91, "O": -4.55}, "in_equilibrium_with": ["elemental Si", "solid Na₂HfSi₄O₁₁ (structure by analogy)", "solid NaF from the Materials Project", "solid HfSiO₄ from the Materials Project"]}}, "ground_state": {"method": "r²SCAN", "program": "our DFT code", "energy_above_hull_meV_per_atom": 0, "magnetic_order": "none"}, "notes_on_the_results": {"notes": ["Charges from +1 to −3 were calculated, in a supercell of 96 atoms whose images lie 10.6 Å apart. There, at one mean-value k-point, away from Γ, VASP relaxed 21 defect structures with PBEsol, and then, with r²SCAN, the best at each charge that the defect held. A relaxation stops, often at its first step in the second functional, once it is predicted to gain under 4 meV more in the first or 8 meV in the second, and that gain is counted. One that runs out of steps may have up to 50 meV left. The size correction (after Kumagai and Oba) uses a static permittivity of 8.0 to 12.0 by axis. Of three sites it is on the one that is lowest at a charge of +1, by 0.07 and 1.03 eV in PBEsol. Its other charges were started only there, and on another site its levels may differ. Of the seven sites that O has, only three were calculated.", "Aligned by the mean electrostatic potential, HSE06's valence-band top lies 0.79 eV below r²SCAN's, and its conduction-band bottom 0.27 eV above r²SCAN's, whose gap is 5.41 eV with the supercell's settings. These values leave out spin–orbit coupling, which hardly changes the ground state's gap. Unless it is said below, a deep level stays put while those edges move, so its depth changes by that edge's shift.", "The level (+1/−1) takes more than one electron at once (negative U), and there the charge 0 lies 0.31 eV higher with its electron self-trapped (and its self-interaction taken out).", "At a charge of +1, it has 1 Si at 1.66 Å, 1 Hf at 2.32 Å and 1 Na at 2.59 Å, where O had 1 Si at 1.60 Å, 1 Hf at 2.04 Å and 1 Na at 2.43 Å. At a charge of −1, it has 1 Si at 1.88 Å and 1 Hf at 2.32 Å, where O had 1 Si at 1.60 Å, 1 Hf at 2.04 Å and 1 Na at 2.43 Å (of which 1 Na is now 3.49 Å away and 1 Si is now 2.73 Å away), and lies 2.1 Å off the site.", "The following capture's numbers are only for information, and aren't settled, since one of its two states is never stable. At a charge of 0 the defect can capture a hole from the valence-band top, which frees 5.49 eV. The atoms then move, by 3.2 amu^½ Å in mass-weighted distance, and give 1.44 eV to phonons, so the emission peaks at 4.05 eV. Of that relaxation, 0.45 eV is the correction for the cell's size, mostly for the ions' polarisation beyond it. The motion and its forces are only those within the cell. By the forces that set off that motion, the phonons' mean energy is 77 meV, and so the Huang–Rhys factor is 19. That makes the band 0.78 eV wide at half its height in the cold, and 0.82 eV at 300 K. The two states' parabolas cross 2.9 eV up, which is the classical barrier to capture without light. Any error in HSE06's gap passes into these energies. This capture is at the level (+1/0), 5.49 eV above the valence-band top and 0.99 eV below the conduction-band bottom. That isn't among the levels above, since the state at a charge of 0 misses being stable by 0.31 eV where it comes nearest. In that state the electron traps itself. 84% of its orbital is on one Hf. The Hf's 5 bonds to O, of 1.94 to 2.07 Å, lengthen by between 0.03 and 0.14 Å, and its bond to F, of 2.32 Å, lengthens by 0.05 Å.", "With the Fermi level at the valence-band top, the formation energy is 2.33 eV at a charge of 0. By these runs that charge is never stable.", "F₂ and O₂ are taken as no richer than at 1000 K and 1 bar, and all else is at 0 K. With the Fermi level less than 3.16 eV above the valence-band top its energy is below zero, so it would form until it had pushed the Fermi level back.", "The size correction reaches 1.5 eV, so the energy at a charge of −3 is less sure. At a charge of −1 it has moved so far that it is really an interstitial beside a vacancy. Only the nearest neighbours are listed, so longer bonds may be left out. HSE06 often makes so wide a gap too narrow, by a few tenths of an eV or, in the widest, by over 2 eV, so levels may lie further from one edge or both than is given, and one just inside the true gap may be missed. The edges' error also passes into the formation energies of charged states, and of those with a shallow or localised carrier."], "on_the_method": {"known_error": "Twenty donors' levels were 0.15 eV from measured ones on average, but the seven deeper than 0.1 eV were 0.4 off and the worst 1.4; formation energies were 0.5 eV off for Schottky and Frenkel pairs, nearly all in halides, and a like calculation of neutral oxygen vacancies was 0.8 eV off."}}, "run_times": {"this_property": ["Our DFT code, r²SCAN single point (24 atoms, 45 k-points): 7 s on 16 vCPUs (AMD EPYC).", "Our DFT code, HSE06 single point (24 atoms, 18 k-points): 53 s on 16 vCPUs (AMD EPYC).", "Our DFT code, r²SCAN single point with band energies (24 atoms, 72 k-points, bands at 4 k-points): 9 s on 16 vCPUs (AMD EPYC).", "Our DFT code, r²SCAN DFPT Γ-point phonons, permittivity and Born charges with their ground state (24 atoms, 45 k-points, further k-points of its own for the field's response): 70 s on 16 vCPUs (AMD EPYC).", "pydefect, finite-size charge corrections, 26 runs: 2 to 3 s each on 4 vCPUs, summing to 62 s.", "Its runs, timed or not, include those on the perfect crystal, and any on an element, but not those behind its hull of competing phases."]}}